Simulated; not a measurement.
{"formula": "CrPaTiO6", "space_group": "P-31c", "property": "relaxed structure and formation energy", "method": {"name": "r²SCAN+U (U = 1 eV on Cr and 1.4 eV on Ti)", "program": "dft", "known_error": "On oxides and halides with a U in our tests, it missed measured formation enthalpies by 0.03 eV per atom and volumes by 1% on average."}, "notes": ["A learned potential took the relaxation's first steps, and DFT finished it. No distortion of lower symmetry was looked for, except any that an order of spins or orbitals brings, so the crystal may be unstable against one.", "The values with spin–orbit coupling rest on a further run, with no atom moved and the spins started along c. All the others leave it out. With Pa to Cm we haven't tested the coupling's effect on the formation energy against measurement, and it can differ much between functionals and between programs.", "The hull is built from a list of measured and predicted phases of these elements, in the same method. Most of those were relaxed by a learned potential and then loosely by DFT, which in a few left the potential's cell as it was.", "The energies of the metals with a U, and of O₂, F₂ and Cl₂, each have a shift that is fitted to measured formation enthalpies.", "The formation energy is relative to Cr's fitted energy, tetragonal Pa, Ti's fitted energy and O₂'s fitted energy.", "Our list of phases has no other structure of this formula, so none was compared.", "Few compounds of Pa have been made, so a missing competing phase is likelier than usual.", "Protactinium has no stable isotope, so this crystal is radioactive.", "In our tests on oxides, the gap in r²SCAN with a U missed measured ones by 0.5 eV on average, and was about as often too wide as too narrow.", "r²SCAN+U can choose the wrong magnetic order, or give one to a crystal that really has none."], "caution": "Some of these results are doubtful; see the notes after them.", "values": {"formation_energy_eV_per_atom": -3.084, "energy_above_hull_meV_per_atom": 219, "band_gap_eV": 1.99, "gap_is_direct": false, "least_direct_gap_eV": 2.08, "density_g_per_cm3": 6.81, "volume_Å3_per_atom": 11.57, "magnetic_order": "ferromagnetic", "kind_of_order_is_decided_in_this_method": false, "net_moment_μB_per_formula_unit": 3.0, "formation_energy_with_spin_orbit_eV_per_atom": -3.097, "band_gap_with_spin_orbit_eV": 1.99, "dimensions_of_bonding": 3, "is_polar": false, "nearest_neighbours_Å": {"Ti–O": 1.97, "Cr–O": 2.06, "Pa–O": 2.18}, "neighbours": {"Cr": "6 O at 2.06 Å [CrO₆ octahedron, angles 84 to 96°]", "Pa": "6 O at 2.18 Å [PaO₆ octahedron, angles 79 to 99°]", "Ti": "6 O at 1.97 Å [TiO₆ octahedron, angles 82 to 95°]", "O": "1 Ti at 1.97 Å, 1 Cr at 2.06 Å and 1 Pa at 2.18 Å"}, "shortest_distances_of_other_pairs_Å": {"Pa–Ti": 3.08, "Cr–Pa": 3.74, "Cr–Ti": 3.74}, "lowest_mixture_of_other_formulas": [{"formula": "CrPaO4", "space_group": "Pbcn", "share_of_atoms": 0.667, "formation_energy_eV_per_atom": -3.303, "structure_is_by_analogy": true}, {"formula": "TiO2", "space_group": "I4_1/amd", "share_of_atoms": 0.333, "formation_energy_eV_per_atom": -3.301, "structure_is_from": "the Materials Project"}], "energy_above_that_mixture_meV_per_atom": 219}, "structure": {"cell": {"a": 5.339, "c": 8.437}, "sites": [["Cr", "2b", 0, 0, 0], ["Pa", "2c", "1/3", "2/3", 0.25], ["Ti", "2d", "2/3", "1/3", 0.25], ["O", "12i", 0.03, 0.3437, 0.6266]], "relaxed_in": "r²SCAN+U (U = 1 eV on Cr and 1.4 eV on Ti)", "before_relaxation": {"source": "a calculated one from the Alexandria database", "space_group": "P-31c", "cell": {"a": 5.384, "c": 8.592}, "sites": [["Cr", "2b", 0, 0, 0], ["Pa", "2c", "1/3", "2/3", 0.25], ["Ti", "2d", "2/3", "1/3", 0.25], ["O", "12i", 0.0285, 0.3453, 0.6278]]}}, "notes_on_the_results": {"notes": ["Through its 6 O, Cr shares corners with 6 Pa and 6 Ti. Through its 6 O, Pa shares edges with 3 Ti, and corners with 6 Cr. Through its 6 O, Ti shares edges with 3 Pa, and corners with 6 Cr.", "The TiO₂ in the mixture lies 8 meV per atom below its usual form, which is in space group P4_2/mnm (COD 9001681).", "The magnetic order is undecided, since the lowest states are too close to rank with confidence.", "The gap depends on the order: in r²SCAN+U and on the same k-points, another state, with opposed spins and no net moment, has a gap that is 0.18 eV wider.", "Occupations of the d shells' natural orbitals, out of 1 for each spin, with U = 1 eV on Cr and 1.4 eV on Ti: Cr, majority 0.98 × 3, 0.29 × 2 and minority 0.22 × 2, 0.08, 0.07 × 2; Ti, majority 0.30 × 2, 0.17 × 3 and minority 0.29 × 2, 0.16 × 3.", "The band gap is indirect, from a point near k = (0.64, −0.32, 0.26) to Γ. Both edges of the gap belong to the majority spin. The least direct gap within one spin lies at M. Here k is in the reciprocal axes of the conventional cell."]}, "run_times": {"relaxation_and_ground_state": ["The learned potential PET-OMat, first guess at the structure, which DFT may not use (18 atoms): 8 s on 4 vCPUs (AMD EPYC).", "r²SCAN+U single point, 6 runs (18 atoms): from 12 s (48 k-points, light settings) to 39 s (96 k-points, spin-polarised, light settings) on 4 vCPUs (Intel Xeon), summing to 2.9 min.", "r²SCAN+U single point, 9 runs (spin-polarised): from 10 s (18 atoms, 192 k-points) to 1.7 min (36 atoms, 96 k-points) on 16 vCPUs, summing to 5.0 min.", "r²SCAN+U relaxation (18 atoms, 48 k-points, spin-polarised, 6 steps): 40 s on 16 vCPUs (Intel Xeon).", "r²SCAN+U single point with band energies, 3 runs (18 atoms, 192 k-points, spin-polarised): from 23 s (bands at 21 k-points) to 33 s (bands at 52 k-points) on 16 vCPUs (Intel Xeon), summing to 84 s.", "r²SCAN+U single point with band energies (18 atoms, 48 k-points, bands at 12 k-points, spin-polarised): 35 s on 4 vCPUs (Intel Xeon).", "r²SCAN+U+SOC single point with band energies (18 atoms, 48 k-points, bands at 12 k-points): 74 s on 16 vCPUs (Intel Xeon).", "Together these used 2.5 vCPU-hours."]}}